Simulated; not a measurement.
{"formula": "RbRe2O4F7", "space_group": "P2/c", "property": "relaxed structure and formation energy", "method": {"name": "r²SCAN+rVV10", "program": "our DFT code", "known_error": "On layered crystals in our tests, it missed measured formation enthalpies by 0.08 eV per atom and volumes by 1.9% on average; but in 131 F-rich crystals, r²SCAN+rVV10, mostly without a U, made every volume smaller than the measured one, by 6% on average. Its competing phases and elements may have used any of our builds. Put on one zero, their energies agreed within 0.13 meV per atom in nine of ten, but about one magnetic run in fifty ended in another state."}, "notes": ["A learned potential took the relaxation's first steps, and DFT finished it. No distortion of lower symmetry was looked for, except any that an order of spins or orbitals brings, so the crystal may be unstable against one.", "The values with spin–orbit coupling rest on a further run, with no atom moved. All the others leave it out. In our tests on six compounds, our DFT code and VASP differed by 0.01 eV per atom on average in the coupling's effect on the formation energy.", "The hull is built from a list of measured and predicted phases of these elements, in the same method. Most of those were relaxed by a learned potential and then loosely by DFT, which in a few left the potential's cell as it was.", "In our tests the cohesive energies of 22 transition metals missed by 0.4 eV per atom on average, and a compound carries its elements' errors in proportion.", "A label such as O1 counts that element's sites, in the structure's order.", "The formation energy is relative to bcc Rb, hcp Re, O₂ molecules and F₂ molecules.", "Our list of phases has no other structure of this formula, so none was compared.", "The gap of a halide in r²SCAN+rVV10 is typically 25 to 35% too narrow, by our tests."], "values": {"formation_energy_eV_per_atom": -2.367, "energy_above_hull_meV_per_atom": 0, "cohesive_energy_eV_per_atom": 4.83, "band_gap_eV": 3.62, "gap_is_direct": false, "least_direct_gap_eV": 3.66, "density_g_per_cm3": 5.43, "volume_Å3_per_atom": 14.29, "magnetic_order": "none", "formation_energy_with_spin_orbit_eV_per_atom": -2.355, "band_gap_with_spin_orbit_eV": 3.54, "least_direct_gap_with_spin_orbit_eV": 3.58, "dimensions_of_bonding": 2, "is_polar": false, "nearest_neighbours_Å": {"Re–O": 1.68, "Re–F": 1.86, "Rb–F": 2.84}, "neighbours": {"Rb": "10 F at 2.84 to 3.13 Å and 2 O at 2.96 Å [distorted RbF₁₀O₂ anticuboctahedron; 2 more O at 3.67 Å]", "Re": "2 O at 1.68 and 1.69 Å and 4 F (2 at 1.86, 1 at 1.93 and 1 at 2.17 Å) [ReO₂F₄ octahedron, uneven bonds, angles 75 to 103°]", "O1": "1 Re at 1.68 Å", "O2": "1 Re at 1.69 Å and 1 Rb at 2.96 Å", "F1": "2 Re at 2.17 Å (139° apart) and 2 Rb at 3.13 Å", "F2": "1 Re at 1.93 Å and 2 Rb at 2.84 and 3.13 Å", "F3 and F4": "1 Re at 1.86 Å and 1 Rb at 2.89 to 2.92 Å"}, "shortest_distances_of_other_pairs_Å": {"Rb–Re": 3.99}, "lowest_mixture_of_other_formulas": [{"formula": "RbReO2F4", "space_group": "Cm", "share_of_atoms": 0.571, "formation_energy_eV_per_atom": -2.452, "structure_is_by_analogy": true}, {"formula": "ReO2F3", "space_group": "P2_1/c", "share_of_atoms": 0.429, "formation_energy_eV_per_atom": -2.163, "structure_is_from": "the Materials Project"}], "energy_above_that_mixture_meV_per_atom": -39}, "structure": {"cell": {"a": 5.616, "b": 5.056, "c": 14.69, "beta": 106.37}, "sites": [["Rb", "2e", 0, 0.1703, 0.25], ["Re", "4g", 0.3709, 0.2531, 0.6057], ["O", "4g", 0.2454, 0.3834, 0.4979], ["O", "4g", 0.3695, 0.1022, 0.9055], ["F", "2f", 0.5, 0.8967, 0.25], ["F", "4g", 0.1229, 0.3637, 0.6655], ["F", "4g", 0.1848, 0.0574, 0.0895], ["F", "4g", 0.4657, 0.4446, 0.3369]], "relaxed_in": "r²SCAN+rVV10", "before_relaxation": {"source": "a guess, made by putting other elements into another crystal's structure, and relaxing or resizing it with learned potentials", "space_group": "P2/c", "cell": {"a": 5.731, "b": 5.255, "c": 15.303, "beta": 106.59}, "sites": [["Rb", "2e", 0, 0.1879, 0.25], ["Re", "4g", 0.3749, 0.2529, 0.6102], ["O", "4g", 0.2532, 0.3715, 0.5052], ["O", "4g", 0.372, 0.1014, 0.8991], ["F", "2f", 0.5, 0.8833, 0.25], ["F", "4g", 0.1314, 0.3709, 0.6654], ["F", "4g", 0.1895, 0.044, 0.0969], ["F", "4g", 0.4613, 0.4544, 0.3368]]}}, "notes_on_the_results": {"notes": ["Through its 2 O and 4 F, Re shares a corner with 1 Re (Re–F–Re 139°). That count leaves out Rb.", "The strongest bonds, judged by their lengths, form layers, and the shortest contact between those is O–F at 2.91 Å.", "No moments survive from a start with parallel spins.", "The band gap is indirect, from Γ to the zone-boundary point k = (0, 0.5, 0). The least direct gap lies at the zone-boundary point k = (0, 0.5, 0). Here k is in the reciprocal axes of the conventional cell."]}, "run_times": {"relaxation_and_ground_state": ["The learned potential PET-MAD, first guess at the structure, which DFT may not use (28 atoms): 16 s on 4 vCPUs (AMD EPYC).", "Our DFT code, r²SCAN+rVV10 single point (28 atoms, 24 k-points, spin-polarised): 12 s on 16 vCPUs (Intel Xeon).", "Our DFT code, r²SCAN+rVV10 single point (28 atoms, 18 k-points): 19 s on 4 vCPUs (Intel Xeon).", "Our DFT code, r²SCAN+rVV10 relaxation, 2 runs (28 atoms): 20 s (100 k-points, 2 steps) and 33 s (24 k-points, 9 steps) on 16 vCPUs (Intel Xeon).", "Our DFT code, r²SCAN+rVV10 single point with band energies, 3 runs (28 atoms, 24 k-points): from 10 s (bands at 9 k-points) to 26 s (bands at 82 k-points) on 16 vCPUs (Intel Xeon), summing to 53 s.", "Our DFT code, r²SCAN+rVV10+SOC single point with band energies (28 atoms, 18 k-points, bands at 13 k-points): 21 s on 16 vCPUs (Intel Xeon).", "Together these used 39 vCPU-minutes."]}}